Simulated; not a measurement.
{"material": "amorphous Sb₃₆Ge₃₁Se₃₃", "family": "infrared chalcogenide glasses", "design": {"base": "Ge", "second": "Se", "second_percent": 33, "third": "Sb", "third_percent": 36, "fourth": null, "fourth_percent": 0}, "nominal_atomic_percent": {"Ge": 31.0, "Sb": 36.0, "Se": 33.0}, "method": "One cell of this glass, which learned potentials quenched from the melt and DFT then relaxed. One cell's values scatter about the glass's. The melts were cooled under a load, which was chosen to bring six trial glasses near their measured densities. So fast a quench leaves more disorder than a real glass has, and the composition may really crystallise or unmix. VASP then calculated the cells in r²SCAN+rVV10 at one k-point, without spin. A cell counts as relaxed if no force is over 0.15 eV/Å. A learned potential proposes how the ions follow a strain or a field, and directions in which it slides are pinned. That can leave one cell's modulus a fifth too high. The moduli are Voigt's averages, an upper bound. Neighbours are counted within 0.4 Å of the sum of their covalent radii but not across four-membered rings, and their means are over the atoms. The mean bond length averages each kind of bond's median. The formation energy is from the elements' crystals and molecules, whose runs had their own cutoff and k-meshes, with no correction. The electrons' responses are plain r²SCAN's. The spectrum is of independent electrons on a finer mesh, with the empty bands raised by HSE06's shift. Tauc's line is fitted where α is 100,000 to 400,000 per cm. The index is at 1550 nm, from that spectrum alone. The index leaves out the defects' absorption, below the Tauc gap or under 0.25 eV in r²SCAN. A nearly gapless cell's index can be a fifth from the others'.", "check_against_measurements": {"summary": "Against measurements on chalcogenide films and glasses, this method's mean error, and its root-mean-square error in a change, were: density 3% low and 4% (32 cases, and 1 with no value); Young's modulus 14% low and 20% (32 cases); index 7% high and 11% (18 cases); dielectric constant κ 4% high and 24% (8 cases, and 2 with no value); Tauc gap 22% low and 29% (27 cases). Over amorphous materials of all sorts, they were 1% high and 2% for 50 bond lengths, and 1% high and 13% for 53 coordination numbers. Between like materials the Tauc gap did no better than predicting no change. There were too few cases to judge dielectric constant κ. No formation energy or thermal conductivity was compared.", "properties": {"density": {"bar": "met", "least_change_taken_as_resolved": "10%"}, "Young's modulus": {"bar": "missed, with an error in a change of 20%, against a bar of 13% and 44% for predicting no change", "least_change_taken_as_resolved": "22%"}, "refractive index": {"bar": "missed, with an error in a change of 11%, against a bar of 3.5% and 22% for predicting no change", "least_change_taken_as_resolved": "13%"}, "mean bond length": {"bar": "missed, with an error in a change of 2.7% among films, against a bar of 2% and 22% for predicting no change", "least_change_taken_as_resolved": "4%"}, "mean coordination number": {"bar": "missed, with an error in a change of 13% (15% among films), against a bar of 10% and 69% for predicting no change", "least_change_taken_as_resolved": "17%"}}, "failed": {"Tauc gap, between like materials": "an error in a change of 29%, against a bar of 9% and 24% for predicting no change"}}, "atoms_in_the_cell": {"Ge": 31, "Sb": 36, "Se": 33}, "density_g_per_cm3": 5.45, "youngs_modulus_gpa": 34.996, "mean_coordination": 3.1, "mean_bond_length_angstrom": 2.647, "formation_energy_ev_per_atom": -0.013, "refractive_index": 4.717, "bulk_modulus_gpa": 24.455, "shear_modulus_gpa": 13.871, "hse06_gap_between_levels_at_gamma_ev": 0.5, "failures": ["It gave no response to a field. Its gap in r²SCAN is under 0.25 eV, which is too narrow for a finite field."], "structure_from_the_learned_potential": {"cubic_cell_side_angstrom": 14.225, "positions_angstrom": {"Ge": [[3.612, 2.055, 10.565], [10.132, 4.649, 0.081], [3.966, 0.836, 12.844], [14.218, 6.252, 8.609], [9.037, 3.898, 2.247], [1.886, 4.973, 5.505], [1.824, 11.704, 4.176], [0.147, 10.433, 7.29], [0.209, 10.149, 0.478], [1.124, 8.156, 7.342], [2.826, 9.251, 4.016], [2.961, 3.896, 3.401], [6.837, 2.79, 9.272], [12.075, 3.055, 13.657], [4.396, 0.639, 5.239], [9.705, 4.999, 4.398], [6.969, 13.775, 0.658], [8.407, 7.553, 7.223], [14.105, 5.807, 12.472], [4.27, 10.69, 8.349], [12.228, 7.235, 5.971], [9.496, 13.053, 11.21], [5.228, 11.236, 6.064], [13.238, 12.108, 3.815], [6.627, 3.122, 2.265], [4.48, 12.914, 11.764], [4.03, 11.132, 13.401], [11.995, 9.782, 9.286], [10.937, 13.292, 1.198], [11.075, 9.508, 2.784], [1.511, 8.0, 0.319]], "Sb": [[6.626, 7.976, 13.401], [3.786, 0.664, 8.179], [10.649, 1.767, 2.572], [2.148, 11.961, 0.88], [2.832, 12.57, 9.676], [6.029, 3.001, 13.811], [12.144, 11.245, 13.706], [8.06, 4.809, 12.52], [5.472, 5.637, 6.569], [1.841, 5.612, 10.597], [6.439, 9.932, 9.782], [0.127, 2.192, 0.858], [6.843, 12.69, 10.608], [2.278, 4.113, 0.791], [10.283, 1.053, 5.326], [11.85, 7.151, 9.897], [11.533, 1.592, 9.581], [13.127, 3.008, 3.415], [3.424, 7.207, 12.847], [13.661, 4.442, 6.563], [13.192, 0.662, 5.015], [6.634, 0.246, 8.366], [0.037, 5.861, 0.944], [13.438, 13.078, 11.852], [7.815, 11.729, 5.64], [10.49, 10.497, 11.368], [10.573, 7.377, 14.149], [11.845, 11.226, 6.963], [11.32, 0.74, 12.398], [1.402, 14.211, 13.478], [7.46, 9.625, 3.676], [9.114, 7.871, 11.696], [0.592, 1.759, 7.106], [6.942, 1.379, 4.284], [5.991, 10.252, 0.831], [8.625, 10.119, 7.936]], "Se": [[6.689, 6.7, 8.665], [4.265, 12.526, 4.196], [10.28, 3.49, 6.222], [0.073, 10.382, 9.708], [13.633, 9.586, 2.723], [5.17, 9.009, 5.002], [8.046, 6.874, 1.041], [10.914, 9.327, 5.365], [12.463, 4.24, 11.607], [13.779, 0.36, 9.049], [7.843, 11.75, 13.972], [1.695, 12.083, 6.613], [6.739, 3.41, 6.925], [10.058, 13.735, 8.941], [8.028, 6.775, 4.937], [11.617, 6.269, 3.769], [2.63, 1.554, 3.814], [10.657, 11.967, 3.323], [5.223, 4.785, 3.354], [4.675, 14.16, 0.959], [5.091, 3.943, 10.444], [1.435, 7.388, 5.008], [8.847, 3.433, 10.39], [3.436, 9.508, 11.721], [7.806, 13.612, 2.858], [3.395, 8.285, 1.908], [10.455, 6.328, 7.573], [13.059, 7.938, 12.311], [3.354, 8.444, 8.216], [7.915, 1.245, 13.518], [3.191, 4.655, 7.469], [1.447, 3.037, 10.815], [13.384, 13.328, 1.686]]}}, "structure_relaxed_by_dft": {"cubic_cell_side_angstrom": 14.12, "positions_angstrom": {"Ge": [[3.75, 2.08, 10.613], [10.351, 4.584, 0.075], [3.751, 0.631, 12.703], [13.923, 6.126, 8.571], [9.289, 4.062, 2.304], [1.842, 4.79, 5.35], [1.83, 11.657, 4.12], [0.096, 10.269, 7.237], [14.117, 10.096, 0.504], [0.984, 7.962, 7.186], [2.69, 9.148, 4.015], [3.155, 3.971, 3.293], [7.002, 2.718, 9.098], [12.232, 3.007, 13.483], [4.469, 0.723, 5.091], [9.684, 5.034, 4.587], [6.785, 13.729, 0.351], [8.264, 7.62, 7.234], [14.033, 5.84, 12.289], [4.071, 10.649, 8.277], [12.065, 7.258, 6.0], [9.261, 13.039, 11.336], [5.14, 11.217, 6.051], [13.166, 12.067, 3.933], [6.974, 3.131, 2.204], [4.356, 12.644, 11.657], [3.68, 10.873, 13.165], [11.85, 9.62, 9.263], [11.112, 13.256, 1.19], [10.917, 9.699, 2.856], [1.466, 8.018, 0.342]], "Sb": [[6.403, 8.02, 13.256], [3.713, 0.66, 8.283], [10.843, 1.892, 2.819], [1.831, 12.054, 0.631], [2.625, 12.451, 9.672], [6.028, 3.178, 13.785], [11.576, 10.811, 13.931], [8.181, 4.833, 12.561], [5.521, 5.476, 6.404], [1.882, 5.677, 10.416], [6.24, 9.815, 9.689], [0.418, 2.29, 0.769], [6.686, 12.534, 10.494], [2.523, 4.266, 0.691], [10.939, 0.785, 5.539], [11.538, 6.964, 9.856], [11.355, 1.561, 9.727], [13.32, 3.212, 3.422], [3.412, 6.997, 12.848], [13.218, 4.231, 6.573], [13.862, 0.821, 4.905], [6.555, 0.17, 8.244], [0.068, 5.771, 0.87], [12.719, 12.614, 11.872], [7.738, 11.553, 5.546], [10.285, 10.504, 11.26], [10.471, 7.357, 14.01], [11.74, 11.221, 7.044], [11.066, 0.712, 12.741], [1.091, 0.1, 12.969], [7.209, 9.36, 3.648], [8.994, 7.796, 11.489], [0.728, 1.952, 7.38], [7.092, 1.243, 4.086], [5.571, 10.216, 0.83], [8.472, 10.177, 7.947]], "Se": [[6.551, 6.651, 8.594], [4.288, 12.449, 4.106], [10.847, 2.83, 7.129], [0.078, 10.064, 9.659], [13.492, 9.622, 2.873], [4.973, 8.938, 5.121], [7.867, 6.691, 0.871], [10.773, 9.358, 5.442], [12.474, 4.221, 11.387], [13.468, 0.214, 8.745], [7.49, 11.57, 13.682], [1.684, 11.923, 6.565], [7.042, 3.39, 6.73], [9.842, 13.677, 9.031], [7.934, 7.103, 4.862], [11.524, 6.347, 3.763], [2.779, 1.588, 3.514], [10.611, 12.134, 3.488], [5.478, 4.737, 3.316], [4.567, 0.241, 0.898], [5.27, 3.886, 10.277], [1.309, 7.23, 4.836], [8.956, 3.407, 10.274], [3.327, 9.208, 11.461], [7.909, 13.541, 2.402], [3.353, 8.185, 1.931], [10.218, 6.232, 7.494], [12.875, 7.936, 12.186], [3.264, 8.388, 7.915], [7.505, 1.212, 12.857], [3.274, 4.476, 7.286], [1.605, 3.119, 10.919], [13.495, 13.43, 1.903]]}}, "run_times": ["melt and quench on a learned NEP in LAMMPS, and an anneal on PET-MAD-S 1.6, 6 runs (100 atoms): 1,100 to 1,967 s each on 4 vCPUs (AMD EPYC).", "r²SCAN+rVV10 relaxation in VASP, 6 runs (100 atoms): 570 to 1,295 s each on 16 vCPUs (AMD EPYC, Intel Xeon).", "r²SCAN response to a field in VASP, 2 runs (100 atoms): 2,264 to 4,000 s each on 16 vCPUs (AMD EPYC, Intel Xeon).", "r²SCAN+rVV10 elastic constants in VASP, 6 runs (100 atoms): 574 to 1,342 s each on 16 vCPUs (AMD EPYC, Intel Xeon).", "HSE06 levels in VASP, 4 runs (100 atoms): 155 to 228 s each on 16 vCPUs (AMD EPYC).", "r²SCAN optical spectrum in VASP, 4 runs (100 atoms): 380 to 701 s each on 16 vCPUs (AMD EPYC, Intel Xeon).", "r²SCAN+rVV10 force constants in VASP (100 atoms): 498 s on 16 vCPUs (AMD EPYC).", "r²SCAN response to a field in VASP, with no result, 2 runs: 80 to 81 s each on 16 vCPUs (AMD EPYC, Intel Xeon)."]}